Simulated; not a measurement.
{"formula": "Sc3In2Se6", "space_group": "C2/m", "property": "Bader charges", "method": {"name": "r²SCAN+rVV10, with Bader's analysis of the density", "program": "our DFT code", "known_error": "In our tests on over 100 crystals, our DFT code's and VASP's mean charges of an element differed by 0.01 e in the median, and by about 0.3 e at most, in perchlorates, where our DFT code's match a calculation with all the electrons."}, "notes": ["A Bader charge is not an oxidation state: in a salt it's usually smaller, and in an alloy it also counts how the atoms share the space.", "Our own script averages the atoms' charges, and gives any maximum of the density on a bond between two like atoms of a non-metal or metalloid to those atoms.", "Electrons between the atoms, as in an electride, count as an atom's unless the density has a maximum there."], "values": {"mean_charges_e": {"Sc": 1.77, "In": 0.83, "Se": -1.16}, "mean_basin_volumes_Å3": {"Sc": 10.8, "In": 23.3, "Se": 32.7}}, "structure": {"cell": {"a": 6.722, "b": 11.636, "c": 7.433, "beta": 107.62}, "sites": [["Sc", "2a", 0, 0, 0], ["Sc", "4g", 0, 0.3322, 0], ["In", "4h", 0, 0.1661, 0.5], ["Se", "4i", 0.2588, 0, 0.7869], ["Se", "8j", 0.2378, 0.168, 0.217]], "relaxed_in": "r²SCAN+rVV10", "starting_structure": "a calculated one from the Alexandria database"}, "ground_state": {"method": "r²SCAN+rVV10", "program": "our DFT code", "energy_above_hull_meV_per_atom": 70, "magnetic_order": "none"}, "run_times": {"this_property": ["Our DFT code, r²SCAN+rVV10 single point with Bader charges (11 atoms, 360 k-points): 25 s on 16 vCPUs (AMD EPYC)."]}}